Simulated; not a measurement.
{"formula": "KSeF6", "space_group": "R-3m", "property": "magnetic ground state among collinear orders", "method": {"name": "r²SCAN", "program": "dft", "known_error": "On insulators without a U in our tests, it told rightly whether a magnet has a net moment or is an antiferromagnet in 124 of 135, missed measured ordered moments by 0.4 μB on average, and gave an order to 9 of 22 that really have none. Its competing phases and elements may have used any of our builds. Put on one zero, their energies agreed within 0.13 meV per atom in nine of ten, but about one magnetic run in fifty ended in another state."}, "notes": ["The moments are spins alone, and a site's is that within a sphere whose radius is about 0.4 of its atom's shortest bond."], "caution": "Some of these results are doubtful; see the notes after them.", "values": {"magnetic_order": "antiferromagnetic", "kind_of_order_is_decided_in_this_method": true, "net_moment_μB_per_formula_unit": 0.0, "site_moments_μB": {"Se": [0.16, -0.16], "F": [0.12, -0.12]}, "list_of_orders": [{"order": "the ground state's order (spins opposed in half of the Se–Se pairs at 4.96 Å)", "energy_meV_per_magnetic_atom": -1.5}, {"order": "spins opposed in 2/3 of the Se–Se pairs at 4.96 Å", "energy_meV_per_magnetic_atom": -1.3}, {"order": "spins opposed in 1/3 of the Se–Se pairs at 4.96 Å", "energy_meV_per_magnetic_atom": -1.0}, {"order": "spins opposed in all of the Se–Se pairs at 4.96 Å", "energy_meV_per_magnetic_atom": -0.9}, {"order": "parallel spins", "energy_meV_per_magnetic_atom": 0}]}, "structure": {"cell": {"a": 7.516, "c": 7.235}, "sites": [["K", "3a", 0, 0, 0], ["Se", "3b", 0, 0, 0.5], ["F", "18h", 0.1133, 0.8867, 0.6493]], "relaxed_in": "r²SCAN", "starting_structure": "a calculated one from the Alexandria database"}, "ground_state": {"method": "r²SCAN", "program": "dft", "energy_above_hull_meV_per_atom": 48}, "notes_on_the_results": {"notes": ["By their coarse meshes of k-points, the list's energies can be several meV off.", "Spins are parallel out to 2.62 Å, and opposed in half of the F–F pairs at 2.88 Å and in all at 3.00 Å.", "This is the lowest state found from six collinear starts. The list's distances and energies, per Se or F atom, are from rougher runs with fewer k-points, on the structure relaxed from parallel spins. With the full k-points, and relaxed only where that promised a gain, this state lies 1.5 meV per Se or F atom below parallel spins. Relaxing this order promised next to no gain, so its structure is the one to which the parallel start relaxed. The list leaves out the state without moments, which lies at +22.", "Where a spin is spread over several atoms, as here, the gap in r²SCAN was typically about half of HSE06's in our tests."]}}